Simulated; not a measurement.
{"material": "amorphous HfSiO₄", "defect": "C in place of O", "method": "These results are calculated by density functional theory, in the hybrid HSE06 unless a key names another functional. The film is modelled by 6 periodic cells, with no surface, which were chosen from 8 for a low energy, a wide gap and few dangling bonds. First the learned potential PET-MAD-S 1.6 quenched them from the melt at about 70 K/ps, with springs to keep hot anions from pairing. r²SCAN then aged each by keeping whichever of over 100 local disturbances lowered it, and r²SCAN+rVV10 relaxed it to zero stress. Plain r²SCAN then relaxed its atoms once more. Each site is a random O atom of a cell. The film only relaxes about the defect, and isn't melted or annealed with it, so an impurity that was there during growth may be bonded otherwise. Our plane-wave PAW DFT code relaxed each charge at fixed volume and spin, first in r²SCAN (500 eV) from distorted starts and from the neighbouring charges' structures, and then in HSE06 (450 eV) from the best of those, at Γ. Spin–orbit coupling and zero-point motion are left out. Charged cells have Kumagai and Oba's correction, and vertical levels that of Gake et al., both in our own code, with the film's dielectric constants from perturbation theory in r²SCAN, at Γ in one to three of its cells.", "known_error": "In our tests, mostly on vacancies, H and main-group guests in oxides and nitrides, a site's thermodynamic level in HSE06 moved by 0.05 eV in VASP at the same structures (root mean square), by 0.2 in a cell four times as large, and by 0.2 with 60% more starts, which moved a mean of six sites by 0.1. Most hardly moved, and a few by 1 eV or more. Those starts moved HSE06's vertical levels by 0.4 eV, and formation energies in both HSE06 and r²SCAN by 0.2, apart from two sites in Si₃N₄. Where we compared them, HSE06's gaps of such cells lay from about 1.5 eV under measured ones (SiO₂ and AlN) to about 1 over (Nb₂O₅), so whether a level near an edge is in a real film's gap isn't settled.", "check_against_measurements": "In HSE06, eleven vertical levels in amorphous oxides were 0.9 eV from measured absorption, photoemission and detrapping energies (root mean square), which misses our bar of 0.6, though an absorption also has the attraction that these leave out. The error in a change was 1.2 eV, against 2.1 for predicting none. HSE06's thermodynamic levels in two silicate glasses failed against redox potentials in melts: under 80% of pairs were in order, and changes were worse than predicting none. A melt compensates each charge and these cells don't, and the errors follow the defect's charge, by about 1 eV for each unit.", "definitions": "A level is the Fermi level at which two relaxed charges are equal in energy, whatever barrier lies between them. A vertical level keeps the atoms of its first charge, and has no attraction between electron and hole. Each method's edges are its own highest filled and lowest empty levels of the same cell with nothing added. They can be tail states, and they and the film's own traps can lie on the miscoordinated atoms that a fast quench leaves. U is the level at which a charge gains an electron less that at which it loses one. It is given only at sites where every carrier is on or beside the defect, so its mean needn't be the difference of the mean levels. A carrier counts as spread if under about half of it lies in a sphere of 15 atoms' volume. So small a cell can't hold a shallow, hydrogen-like state. A state with no unpaired electron is spin-restricted. Each method has its own state of each charge, which is the lowest that it found, except that one with a spread carrier has to be 0.7 eV lower to count, and one with a carrier trapped elsewhere 0.5 eV. Charges that weren't tried can be lower, as the film itself can trap further carriers. A bond is any contact within 0.45 Å of the covalent radii's sum that no third atom bridges at over 80°. Formation energies have the Fermi level at the method's own valence edge, and exchange atoms with graphite and O₂ molecules. They leave out what the glass itself gained, where undoing the defect shows a gain. An atom's spin or share is that in its Voronoi cell.", "charges_tried": ["+2", "+1", "0", "−1", "−2"], "site": "4 of 6", "place_angstrom": [8.16, 2.05, 8.95], "bonds_of_the_O_that_was_there_in_r2scan": "Si at 1.61, Hf at 2.08, Hf at 2.22 Å", "the_host_cells_atoms_by_number_of_bonds_in_r2scan": {"Hf": {"5": 4, "6": 9, "7": 5}, "O": {"2": 37, "3": 33, "4": 2}, "Si": {"4": 18}}, "structure_before_relaxing_made_from_the_r2scan_host": {"lattice_angstrom": [[11.671, 0.136, -0.065], [0.136, 11.793, 0.113], [-0.066, 0.114, 11.023]], "positions_angstrom": {"Hf1": [11.41, 11.2, 8.56], "Hf2": [4.65, 9.94, 5.41], "Hf3": [6.62, 8.73, 2.95], "Hf4": [5.67, 0.86, 3.98], "Hf5": [9.27, 8.8, 1.05], "Hf6": [10.23, 3.2, 1.16], "Hf7": [3.83, 8.27, 1.97], "Hf8": [5.29, 6.45, 5.55], "Hf9": [5.61, 5.52, 9.22], "Hf10": [6.31, 8.98, 8.08], "Hf11": [10.28, 2.3, 8.36], "Hf12": [6.39, 11.01, 0.47], "Hf13": [8.24, 10.66, 5.15], "Hf14": [5.71, 2.35, 0.66], "Hf15": [7.97, 11.83, 8.65], "Hf16": [9.15, 7.39, 5.7], "Hf17": [7.79, 4.68, 6.71], "Hf18": [9.25, 2.15, 4.93], "O19": [7.54, 10.64, 6.95], "O20": [0.67, 1.09, 8.43], "O21": [11.48, 3.58, 7.49], "O22": [1.17, 6.86, 9.68], "O23": [1.81, 2.32, 6.34], "O24": [0.93, 4.69, 5.54], "O25": [10.71, 7.82, 8.32], "O26": [3.38, 10.98, 4.02], "O27": [9.76, 3.53, 10.1], "O28": [8.96, 8.13, 10.3], "O29": [9.8, 1.26, 1.34], "O30": [9.29, 5.88, 3.7], "O31": [0.27, 10.84, 6.74], "O32": [4.72, 10.29, 7.57], "O33": [9.98, 5.2, 1.3], "O34": [6.14, 0.87, 2.03], "O35": [3.28, 0.73, 7.89], "O36": [2.2, 9.01, 2.75], "O37": [5.1, 0.8, 10.74], "O38": [0.75, 9.47, 9.25], "O39": [7.55, 3.04, 0.27], "O40": [1.28, 7.79, 7.23], "O41": [2.63, 3.85, 2.88], "O42": [7.49, 4.55, 8.91], "O43": [5.82, 8.44, 6.19], "O44": [0.48, 3.04, 1.47], "O45": [7.77, 3.82, 4.8], "O46": [8.24, 8.19, 7.69], "O47": [6.71, 10.28, 9.63], "O48": [8.19, 11.91, 10.83], "O49": [2.85, 3.02, 0.34], "O50": [10.01, 11.86, 4.85], "O51": [3.21, 7.4, 0.32], "O52": [4.95, 3.49, 9.88], "O53": [6.02, 0.78, 8.04], "O54": [11.15, 2.63, 5.03], "O55": [9.58, 10.19, 8.83], "O56": [1.72, 5.28, 0.78], "O57": [2.62, 9.2, 5.48], "O58": [9.0, 2.96, 6.75], "O59": [11.02, 7.04, 5.2], "O60": [4.76, 8.36, 3.94], "O61": [5.77, 5.23, 7.15], "O62": [3.35, 5.34, 9.81], "O63": [4.64, 2.51, 4.15], "O64": [10.49, 0.72, 9.95], "O65": [5.55, 7.44, 8.97], "O66": [5.17, 9.63, 1.46], "O67": [9.67, 0.57, 7.51], "O68": [6.45, 5.68, 0.0], "O69": [5.45, 6.95, 2.13], "O70": [7.2, 4.95, 2.42], "O71": [1.85, 6.92, 4.72], "O72": [10.32, 10.45, 0.78], "O73": [4.59, 5.15, 4.21], "O74": [0.56, 10.4, 4.23], "O75": [7.75, 9.99, 1.79], "O76": [9.26, 3.27, 3.03], "O77": [0.17, 5.55, 3.18], "O78": [9.28, 5.81, 6.89], "O79": [6.27, 10.54, 4.17], "O80": [7.31, 6.32, 5.37], "O81": [7.77, 7.42, 1.72], "O82": [2.49, 3.04, 8.75], "O83": [10.49, 7.73, 2.14], "O84": [10.0, 9.55, 5.61], "O85": [8.04, 8.71, 4.37], "O86": [7.51, 0.94, 4.7], "O87": [4.97, 3.69, 1.9], "O88": [4.8, 0.22, 5.76], "O89": [3.67, 6.99, 6.59], "Si90": [9.37, 8.56, 8.81], "Si91": [6.72, 6.18, 1.47], "Si92": [3.33, 3.66, 9.94], "Si93": [0.61, 7.98, 8.66], "Si94": [10.43, 6.18, 2.49], "Si95": [9.82, 11.92, 0.34], "Si96": [11.12, 10.73, 5.34], "Si97": [4.7, 0.16, 7.4], "Si98": [4.22, 3.85, 3.33], "Si99": [2.11, 9.98, 4.02], "Si100": [0.49, 3.26, 6.1], "Si101": [2.05, 1.76, 7.84], "Si102": [0.53, 5.99, 4.7], "Si103": [2.3, 6.34, 10.68], "Si104": [8.12, 3.38, 9.85], "Si105": [1.89, 3.8, 1.45], "Si106": [8.33, 4.56, 3.47], "Si107": [2.34, 7.66, 6.06], "C108": [8.16, 2.05, 8.95]}}, "gap_in_hse06_ev": 5.93, "gap_in_r2scan_ev": 4.77, "levels": [{"charges": "+2/+1", "above_valence_edge_in_hse06_ev": 3.01, "below_conduction_edge_in_hse06_ev": 2.93, "above_valence_edge_in_r2scan_ev": 2.13}, {"charges": "+1/0", "above_valence_edge_in_hse06_ev": 3.16, "below_conduction_edge_in_hse06_ev": 2.77, "above_valence_edge_in_r2scan_ev": 2.37}, {"charges": "0/−1", "above_valence_edge_in_hse06_ev": 4.04, "below_conduction_edge_in_hse06_ev": 1.9, "above_valence_edge_in_r2scan_ev": 3.06}, {"charges": "−1/−2", "above_valence_edge_in_hse06_ev": 2.74, "below_conduction_edge_in_hse06_ev": 3.2, "above_valence_edge_in_r2scan_ev": 2.01}, {"charges": "0/−2", "above_valence_edge_in_hse06_ev": 3.39, "below_conduction_edge_in_hse06_ev": 2.55, "above_valence_edge_in_r2scan_ev": 2.53}], "vertical_levels": [{"from_charge": "+2", "to_charge": "+1", "above_valence_edge_in_hse06_ev": 4.7, "below_conduction_edge_in_hse06_ev": 1.24}, {"from_charge": "+1", "to_charge": "+2", "above_valence_edge_in_hse06_ev": 1.21, "below_conduction_edge_in_hse06_ev": 4.72}, {"from_charge": "+1", "to_charge": "0", "above_valence_edge_in_hse06_ev": 4.76, "below_conduction_edge_in_hse06_ev": 1.18}, {"from_charge": "0", "to_charge": "+1", "above_valence_edge_in_hse06_ev": 1.65, "below_conduction_edge_in_hse06_ev": 4.29}, {"from_charge": "−1", "to_charge": "0", "above_valence_edge_in_hse06_ev": 1.02, "below_conduction_edge_in_hse06_ev": 4.91}, {"from_charge": "−1", "to_charge": "−2", "above_valence_edge_in_hse06_ev": 4.18, "below_conduction_edge_in_hse06_ev": 1.76}, {"from_charge": "−2", "to_charge": "−1", "above_valence_edge_in_hse06_ev": 1.55, "below_conduction_edge_in_hse06_ev": 4.38}], "u_by_charge_in_hse06_ev": {"+1": 0.15, "0": 0.88, "−1": -1.3}, "states_in_hse06": [{"charge": "+2", "unpaired_electrons": 0, "carriers": "on or beside the defect", "lowest_of_the_charges_tried_at_fermi_levels": "below 3.01 eV", "formation_energy_in_r2scan_ev": 3.18, "correction_included_in_hse06_ev": 0.6, "bonds_of_the_added_C": "O at 1.26, Si at 1.93, Hf at 2.25 Å", "new_bonds_between_anions": ["O58–C108 at 1.26 Å"], "other_minima": [{"uncorrected_energy_over_this_in_hse06_ev": 0.15, "unpaired_electrons": 0}], "unpaired_electrons_tried_in_either_method": [0, 2], "starts": {"HSE06": 2, "r²SCAN": 12}, "largest_force_ev_per_angstrom": 0.023, "relaxed_positions_of_atoms_that_moved_over_0.15_angstrom": {"Hf1": [11.55, 11.18, 8.48], "Hf2": [4.64, 9.65, 5.55], "Hf4": [5.4, 0.61, 3.93], "Hf5": [9.35, 8.91, 1.12], "Hf6": [10.01, 3.36, 1.18], "Hf8": [5.2, 6.42, 5.28], "Hf11": [10.91, 2.4, 9.17], "Hf15": [8.01, 11.77, 8.78], "Hf16": [9.32, 7.42, 5.59], "Hf17": [7.54, 4.67, 6.66], "Hf18": [9.06, 1.92, 4.14], "O19": [7.73, 10.72, 7.02], "O20": [0.89, 1.03, 8.83], "O21": [11.16, 3.41, 7.54], "O22": [1.11, 6.87, 9.82], "O23": [1.45, 2.06, 6.44], "O24": [0.67, 4.4, 5.54], "O27": [9.75, 3.91, 10.04], "O28": [9.24, 8.28, 10.36], "O29": [9.3, 1.32, 2.13], "O30": [9.32, 6.06, 3.77], "O31": [0.12, 11.02, 6.67], "O32": [4.76, 10.14, 7.68], "O33": [10.06, 5.36, 1.27], "O39": [7.69, 3.1, 0.17], "O40": [1.51, 7.64, 7.37], "O41": [2.52, 3.65, 2.84], "O42": [7.4, 4.78, 8.85], "O43": [6.16, 8.44, 6.18], "O44": [0.28, 3.16, 1.43], "O45": [7.91, 3.63, 4.89], "O47": [6.86, 10.25, 9.75], "O48": [8.16, 12.16, 11.0], "O49": [2.6, 3.02, 0.2], "O50": [9.88, 11.73, 4.72], "O53": [5.99, 0.63, 8.17], "O54": [10.7, 2.43, 5.14], "O55": [9.76, 10.25, 8.78], "O57": [2.44, 9.23, 5.42], "O58": [7.85, 2.65, 7.27], "O59": [11.19, 7.0, 5.37], "O60": [4.75, 8.2, 3.98], "O61": [5.67, 5.41, 7.06], "O63": [4.48, 2.32, 4.13], "O64": [10.38, 1.59, 11.02], "O67": [9.91, 0.9, 8.47], "O71": [1.99, 6.59, 4.94], "O72": [10.24, 10.72, 1.0], "O73": [4.43, 4.98, 4.19], "O74": [0.61, 10.57, 4.17], "O76": [9.19, 3.65, 3.0], "O78": [9.03, 5.82, 6.7], "O79": [6.22, 10.35, 4.22], "O80": [7.14, 5.91, 4.85], "O82": [2.58, 3.05, 8.62], "O86": [7.36, 0.79, 4.54], "O87": [4.91, 3.53, 1.89], "O88": [4.86, -0.02, 5.83], "O89": [3.9, 7.53, 6.41], "Si90": [9.52, 8.61, 8.82], "Si95": [9.61, 12.19, 0.89], "Si97": [4.74, 0.0, 7.45], "Si98": [4.1, 3.65, 3.3], "Si100": [0.13, 3.01, 6.14], "Si102": [0.56, 5.81, 4.8], "Si104": [8.16, 3.64, 9.73], "Si106": [8.14, 4.85, 3.74], "C108": [7.94, 2.22, 8.45]}}, {"charge": "+1", "unpaired_electrons": 1, "carriers": "on or beside the defect", "lowest_of_the_charges_tried_at_fermi_levels": "above 3.01 eV and below 3.16 eV", "formation_energy_in_r2scan_ev": 5.31, "correction_included_in_hse06_ev": 0.13, "bonds_of_the_added_C": "O at 1.35, Si at 1.82, Hf at 2.26, Hf at 2.45 Å", "new_bonds_between_anions": ["O58–C108 at 1.35 Å"], "atoms_with_most_spin": [{"atom": "C108", "spin": 0.51}, {"atom": "O58", "spin": 0.21, "from_the_added_atom_angstrom": 1.4, "bonds": "C at 1.35, Hf at 2.06 Å"}, {"atom": "Hf11", "spin": 0.11, "from_the_added_atom_angstrom": 2.4, "bonds": "O at 1.93, O at 1.97, O at 2.10, O at 2.13, O at 2.25, C at 2.45 Å"}], "unpaired_electrons_tried_in_either_method": [1, 3], "starts": {"HSE06": 1, "r²SCAN": 14}, "largest_force_ev_per_angstrom": 0.014, "relaxed_positions_of_atoms_that_moved_over_0.15_angstrom": {"Hf1": [11.57, 11.14, 8.43], "Hf2": [4.62, 9.69, 5.52], "Hf4": [5.51, 0.68, 3.94], "Hf6": [10.09, 3.37, 1.12], "Hf8": [5.27, 6.46, 5.3], "Hf9": [5.53, 5.66, 9.22], "Hf10": [6.47, 9.01, 8.08], "Hf11": [10.5, 2.35, 8.92], "Hf16": [9.3, 7.38, 5.59], "Hf17": [7.58, 4.63, 6.68], "Hf18": [9.14, 1.94, 4.09], "O19": [7.71, 10.73, 7.01], "O20": [0.75, 1.05, 8.76], "O21": [11.15, 3.46, 7.47], "O22": [1.1, 6.85, 9.86], "O23": [1.47, 2.09, 6.44], "O24": [0.7, 4.42, 5.49], "O27": [9.75, 3.98, 10.06], "O28": [9.18, 8.2, 10.34], "O29": [9.41, 1.33, 2.07], "O30": [9.37, 6.06, 3.75], "O33": [10.12, 5.37, 1.25], "O38": [0.9, 9.44, 9.18], "O39": [7.7, 3.19, 0.24], "O40": [1.54, 7.57, 7.4], "O41": [2.58, 3.66, 2.86], "O42": [7.42, 4.91, 8.88], "O43": [6.17, 8.47, 6.15], "O44": [0.34, 3.13, 1.5], "O45": [7.97, 3.64, 4.87], "O47": [6.87, 10.31, 9.71], "O48": [8.17, 12.18, 10.98], "O49": [2.68, 3.01, 0.25], "O50": [9.93, 11.73, 4.72], "O54": [10.78, 2.45, 5.06], "O55": [9.79, 10.19, 8.83], "O56": [1.8, 5.3, 0.92], "O57": [2.42, 9.2, 5.44], "O58": [7.98, 2.71, 7.33], "O59": [11.19, 7.01, 5.36], "O61": [5.69, 5.41, 7.05], "O64": [10.38, 1.58, 10.87], "O67": [9.88, 0.68, 8.08], "O71": [2.01, 6.6, 4.94], "O72": [10.26, 10.72, 0.93], "O73": [4.49, 5.03, 4.18], "O74": [0.58, 10.49, 4.11], "O76": [9.21, 3.65, 2.94], "O78": [9.08, 5.78, 6.7], "O80": [7.22, 5.94, 4.87], "O86": [7.43, 0.82, 4.53], "O88": [4.79, 0.03, 5.78], "O89": [3.93, 7.54, 6.41], "Si90": [9.52, 8.57, 8.82], "Si95": [9.65, 12.2, 0.81], "Si98": [4.17, 3.7, 3.3], "Si100": [0.17, 3.03, 6.1], "Si102": [0.58, 5.85, 4.79], "Si104": [8.14, 3.75, 9.78], "Si106": [8.18, 4.85, 3.72], "C108": [8.07, 2.34, 8.62]}}, {"charge": "0", "unpaired_electrons": 0, "carriers": "on or beside the defect", "lowest_of_the_charges_tried_at_fermi_levels": "above 3.16 eV and below 3.39 eV", "formation_energy_in_r2scan_ev": 7.69, "bonds_of_the_added_C": "O at 1.47, Si at 1.77, Hf at 2.21, Hf at 2.21 Å", "new_bonds_between_anions": ["O58–C108 at 1.47 Å"], "unpaired_electrons_tried_in_either_method": [0, 2], "starts": {"HSE06": 1, "r²SCAN": 20}, "largest_force_ev_per_angstrom": 0.022, "relaxed_positions_of_atoms_that_moved_over_0.15_angstrom": {"Hf11": [10.5, 2.31, 8.76], "Hf17": [7.67, 4.76, 6.81], "Hf18": [9.22, 1.87, 5.53], "O20": [0.79, 1.03, 8.52], "O21": [11.3, 3.57, 7.52], "O23": [1.65, 2.29, 6.37], "O27": [9.8, 3.57, 10.26], "O28": [8.93, 8.27, 10.24], "O42": [7.54, 4.83, 9.02], "O45": [8.03, 3.76, 5.01], "O54": [10.94, 2.69, 5.11], "O55": [9.63, 10.28, 8.68], "O58": [8.19, 2.73, 7.17], "O67": [9.89, 0.87, 7.27], "O68": [6.36, 5.62, 0.15], "O70": [7.18, 4.96, 2.64], "Si106": [8.39, 4.48, 3.6], "C108": [8.3, 2.26, 8.57]}}, {"charge": "−1", "unpaired_electrons": 1, "carriers": "on or beside the defect", "formation_energy_in_r2scan_ev": 10.74, "correction_included_in_hse06_ev": 0.04, "bonds_of_the_added_C": "Si at 1.78, Hf at 2.23, Hf at 2.33, Hf at 2.40 Å", "atoms_with_most_spin": [{"atom": "C108", "spin": 0.66}], "other_minima": [{"uncorrected_energy_over_this_in_hse06_ev": 0.26, "unpaired_electrons": 1}], "unpaired_electrons_tried_in_either_method": [1], "starts": {"HSE06": 2, "r²SCAN": 21}, "largest_force_ev_per_angstrom": 0.016, "relaxed_positions_of_atoms_that_moved_over_0.15_angstrom": {"Hf1": [11.57, 11.11, 8.57], "Hf3": [6.74, 8.57, 3.2], "Hf4": [5.65, 0.74, 3.84], "Hf6": [10.08, 3.22, 1.19], "Hf7": [3.85, 8.48, 1.88], "Hf8": [5.52, 5.91, 5.28], "Hf9": [5.68, 5.69, 9.09], "Hf10": [6.6, 9.22, 8.06], "Hf11": [10.54, 2.35, 8.91], "Hf13": [8.05, 10.61, 5.35], "Hf14": [6.07, 2.47, 0.48], "Hf15": [7.69, 12.27, 8.9], "Hf17": [7.86, 4.14, 6.82], "Hf18": [9.39, 1.78, 4.27], "O19": [7.83, 10.96, 7.31], "O20": [0.77, 1.11, 8.76], "O21": [11.13, 3.25, 7.29], "O22": [1.15, 6.83, 9.89], "O23": [1.63, 2.14, 6.41], "O24": [0.69, 4.46, 5.56], "O25": [10.94, 7.64, 8.26], "O26": [3.23, 10.85, 4.08], "O27": [9.99, 3.99, 10.14], "O28": [9.2, 8.08, 10.32], "O29": [9.54, 1.26, 2.08], "O30": [9.2, 6.0, 3.73], "O31": [0.19, 10.98, 6.75], "O34": [6.02, 0.89, 1.86], "O35": [3.18, 0.57, 7.82], "O36": [2.12, 8.86, 2.78], "O37": [5.82, 1.02, 10.34], "O38": [1.04, 9.38, 9.04], "O39": [7.91, 3.32, 0.29], "O40": [1.8, 7.38, 7.45], "O41": [2.59, 3.52, 2.78], "O42": [7.62, 5.04, 9.01], "O43": [6.52, 9.2, 6.02], "O44": [0.35, 3.12, 1.48], "O45": [7.13, 4.47, 4.81], "O46": [8.43, 8.19, 7.73], "O47": [6.8, 10.38, 9.72], "O48": [8.3, 12.16, 11.04], "O49": [2.66, 3.0, 0.15], "O50": [9.93, 11.58, 4.88], "O53": [5.84, 0.95, 7.81], "O54": [11.25, 2.31, 4.71], "O55": [10.01, 10.0, 8.91], "O56": [1.86, 5.28, 0.93], "O57": [2.56, 9.03, 5.52], "O58": [8.77, 2.75, 5.78], "O60": [4.72, 8.51, 3.81], "O61": [5.88, 4.99, 7.07], "O64": [10.49, 1.56, 10.9], "O65": [5.73, 7.54, 8.65], "O66": [4.81, 10.0, 1.16], "O67": [9.77, 0.64, 8.42], "O68": [6.28, 5.83, -0.06], "O69": [5.49, 7.2, 2.0], "O70": [7.09, 5.08, 2.31], "O71": [1.94, 6.58, 4.92], "O72": [10.32, 10.63, 0.97], "O73": [4.44, 5.03, 3.93], "O74": [0.46, 10.11, 4.34], "O75": [7.63, 9.89, 1.67], "O76": [8.95, 3.47, 3.08], "O78": [8.85, 5.75, 6.54], "O79": [6.22, 10.51, 3.99], "O80": [6.98, 7.05, 4.61], "O82": [2.67, 3.04, 8.61], "O84": [9.99, 9.4, 5.96], "O85": [8.48, 8.98, 4.14], "O86": [7.49, 0.76, 4.5], "O87": [4.94, 3.51, 1.72], "O88": [4.74, 0.09, 5.63], "O89": [4.18, 7.18, 6.19], "Si90": [9.63, 8.44, 8.8], "Si91": [6.7, 6.33, 1.37], "Si93": [0.83, 7.83, 8.66], "Si95": [9.78, 12.14, 0.82], "Si96": [11.04, 10.52, 5.43], "Si97": [4.63, 0.11, 7.27], "Si98": [4.18, 3.64, 3.14], "Si99": [2.02, 9.79, 4.08], "Si100": [0.29, 2.96, 5.97], "Si102": [0.49, 5.86, 4.82], "Si104": [8.39, 3.85, 9.81], "Si106": [8.08, 4.78, 3.53], "Si107": [2.6, 7.47, 6.06], "C108": [8.18, 2.6, 8.55]}}, {"charge": "−2", "unpaired_electrons": 0, "lowest_of_the_charges_tried_at_fermi_levels": "above 3.39 eV", "formation_energy_in_r2scan_ev": 12.75, "correction_included_in_hse06_ev": 0.41, "bonds_of_the_added_C": "Si at 1.74, Hf at 2.17, Hf at 2.18, Hf at 2.26 Å", "unpaired_electrons_tried_in_either_method": [0], "starts": {"HSE06": 1, "r²SCAN": 10}, "largest_force_ev_per_angstrom": 0.036, "relaxed_positions_of_atoms_that_moved_over_0.15_angstrom": {"Hf1": [11.69, 11.1, 8.58], "Hf3": [6.73, 8.59, 3.22], "Hf4": [5.74, 0.76, 3.87], "Hf6": [10.04, 3.27, 1.14], "Hf7": [3.85, 8.45, 1.92], "Hf8": [5.53, 5.85, 5.3], "Hf9": [5.72, 5.7, 9.1], "Hf10": [6.65, 9.24, 8.08], "Hf11": [10.43, 2.39, 8.85], "Hf13": [8.11, 10.61, 5.34], "Hf14": [6.01, 2.43, 0.52], "Hf15": [7.94, 12.3, 8.81], "Hf17": [7.87, 4.09, 6.87], "Hf18": [9.45, 1.8, 4.25], "O19": [7.92, 10.95, 7.28], "O20": [0.86, 1.06, 8.76], "O21": [11.18, 3.26, 7.28], "O22": [1.15, 6.8, 9.92], "O23": [1.69, 2.14, 6.41], "O24": [0.74, 4.46, 5.52], "O25": [10.96, 7.6, 8.29], "O26": [3.23, 10.91, 4.2], "O27": [9.94, 4.02, 10.14], "O28": [9.15, 8.08, 10.32], "O29": [9.5, 1.29, 2.06], "O30": [9.18, 6.01, 3.73], "O37": [5.28, 0.98, 10.6], "O38": [1.12, 9.32, 9.04], "O39": [7.86, 3.31, 0.26], "O40": [1.8, 7.31, 7.45], "O41": [2.56, 3.48, 2.78], "O42": [7.64, 5.15, 9.07], "O43": [6.55, 9.21, 6.04], "O44": [0.32, 3.13, 1.44], "O45": [7.12, 4.45, 4.81], "O46": [8.47, 8.2, 7.73], "O47": [6.84, 10.44, 9.72], "O48": [8.17, 12.29, 10.99], "O49": [2.66, 3.02, 0.15], "O50": [9.99, 11.6, 4.89], "O53": [5.95, 0.92, 7.96], "O54": [11.3, 2.3, 4.71], "O55": [10.12, 9.96, 8.96], "O56": [1.87, 5.28, 0.97], "O57": [2.61, 9.02, 5.58], "O58": [8.81, 2.77, 5.75], "O59": [11.02, 6.96, 5.38], "O60": [4.72, 8.57, 3.85], "O61": [5.89, 4.94, 7.09], "O63": [4.64, 2.37, 4.07], "O64": [10.41, 1.58, 10.86], "O65": [5.77, 7.57, 8.65], "O66": [4.8, 9.95, 1.19], "O67": [9.9, 0.54, 8.38], "O68": [6.18, 5.87, -0.02], "O69": [5.45, 7.16, 2.11], "O70": [7.08, 5.07, 2.32], "O71": [1.91, 6.63, 4.9], "O72": [10.18, 10.68, 0.91], "O73": [4.4, 4.98, 3.97], "O74": [0.49, 10.09, 4.36], "O75": [7.57, 9.9, 1.68], "O76": [8.98, 3.49, 3.08], "O78": [8.82, 5.74, 6.56], "O79": [6.24, 10.53, 4.01], "O80": [6.95, 7.04, 4.64], "O82": [2.7, 3.06, 8.61], "O84": [10.01, 9.4, 5.95], "O85": [8.48, 8.96, 4.14], "O86": [7.57, 0.77, 4.54], "O87": [4.92, 3.49, 1.75], "O89": [4.17, 7.08, 6.21], "Si90": [9.67, 8.43, 8.83], "Si91": [6.65, 6.32, 1.41], "Si93": [0.85, 7.78, 8.68], "Si95": [9.68, 12.2, 0.78], "Si96": [11.08, 10.52, 5.45], "Si98": [4.14, 3.6, 3.16], "Si99": [2.06, 9.81, 4.15], "Si100": [0.35, 2.96, 5.97], "Si102": [0.48, 5.87, 4.82], "Si104": [8.32, 3.85, 9.77], "Si106": [8.08, 4.77, 3.54], "Si107": [2.62, 7.44, 6.08], "C108": [8.28, 2.62, 8.53]}}]}